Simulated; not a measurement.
{"formula": "YSc3Se6", "space_group": "P2_1/m", "property": "point defect", "of": {"defect": "Zr on Sc's site", "site": ["Sc", "2e", 0.7058, 0.25, 0.9802]}, "method": {"name": "r²SCAN supercell at one k-point, searched from several starting structures in PBEsol, corrected for its size, and set against HSE06's band edges", "program": "VASP 6.6.1, with our DFT code for the band edges and the permittivity, and pydefect 0.10.1 for the correction"}, "notes": ["Charges from +1 to −1 were calculated, in a supercell of 60 atoms whose images lie 11.4 Å apart. There, at one mean-value k-point, away from Γ, VASP relaxed twelve defect structures with PBEsol, and then, with r²SCAN, the best at each charge that the defect held. A relaxation stops, often at its first step in the second functional, once it is predicted to gain under 4 meV more in the first or 8 meV in the second, and that gain is counted. One that runs out of steps may have up to 50 meV left. The size correction (after Kumagai and Oba) uses a static permittivity of 18 to 22 by axis. Of three sites it is on the one that is lowest at a charge of +1, by 0.19 and 0.34 eV in PBEsol. Its other charges were started only there, and on another site its levels may differ.", "Only the nearest neighbours are listed, so longer bonds may be left out."], "caution": "Some of these results are doubtful; see the notes after them.", "structure": {"cell": {"a": 11.561, "b": 3.909, "c": 11.381, "beta": 112.37}, "sites": [["Y", "2e", 0.0491, 0.25, 0.2056], ["Sc", "2e", 0.1662, 0.25, 0.5957], ["Sc", "2e", 0.437, 0.25, 0.338], ["Sc", "2e", 0.7058, 0.25, 0.9802], ["Se", "2e", 0.1064, 0.25, 0.9684], ["Se", "2e", 0.3923, 0.25, 0.5616], ["Se", "2e", 0.4534, 0.25, 0.113], ["Se", "2e", 0.7418, 0.25, 0.757], ["Se", "2e", 0.7911, 0.25, 0.2385], ["Se", "2e", 0.9264, 0.25, 0.5878]], "relaxed_in": "r²SCAN", "starting_structure": "a calculated one from the Alexandria database"}, "values": {"host_band_gap_eV": 1.17, "stable_charges": [1, 0], "transition_levels": [{"charges": "+1/0", "above_valence_band_eV": 1.14, "below_conduction_band_eV": 0.03, "kind": "shallow donor"}], "formation_energy_with_fermi_level_at_valence_band_top_eV": {"+1": -1.04, "0": 0.1}, "formation_energy_with_fermi_level_in_mid_gap_eV": -0.46, "growth_for_these_energies": {"favours_the_defect": "most", "chemical_potentials_from_elements_at_0_K_eV": {"Zr": -1.37, "Sc": -2.32}, "in_equilibrium_with": ["the phases into which the crystal would decompose, in its place", "solid Sc₂Se₃ from the Materials Project", "solid Zr₂Se₃ (structure by analogy)"]}}, "ground_state": {"method": "r²SCAN", "program": "our DFT code", "energy_above_hull_meV_per_atom": 38, "magnetic_order": "none"}, "notes_on_the_results": {"notes": ["Aligned by the mean electrostatic potential, HSE06's valence-band top lies 0.21 eV below r²SCAN's, and its conduction-band bottom 0.18 eV above r²SCAN's, whose gap is 0.78 eV with the supercell's settings. Unless it is said below, a deep level stays put while those edges move, so its depth changes by that edge's shift.", "The level (+1/0) is shallow: no deeper state of its electron was found by a search that began in PBEsol, and a hydrogen-like model with a calculated band mass of 0.8 free-electron masses binds it by roughly 0.028 eV.", "At a charge of +1, it has 6 Se at 2.59 to 2.86 Å, where Sc had 6 Se at 2.62 to 2.81 Å.", "These energies put the crystal 38 meV per atom above its competing phases of other formulas, so it is taken as level with them, which narrows the chemical potentials' range or fixes them.", "Where Zr has a partly filled d or f shell, its levels are less sure, since r²SCAN misplaces such a shell. At a charge of −1 the extra electrons spread widely from each of the search's usual starting structures that settled in PBEsol, whose conduction band lies too low. So four distorted starting structures were relaxed again at a k-point where that band lies 0.47 eV higher. None gave a settled structure with those electrons localised in the gap. A DX centre isn't ruled out.", "With the Fermi level less than 1.04 eV above the valence-band top its energy is below zero, so it would form until it had pushed the Fermi level back.", "The remaining notes are on the crystal's structure and ground state.", "At its size, the gap in r²SCAN is typically 20 to 40% too narrow, by our tests, and can be under half the real one."], "on_the_method": {"known_error": "Twenty donors' levels were 0.15 eV from measured ones on average, but the seven deeper than 0.1 eV were 0.4 off and the worst 1.4; formation energies were 0.5 eV off for Schottky and Frenkel pairs, nearly all in halides, and a like calculation of neutral oxygen vacancies was 0.8 eV off."}}, "run_times": {"this_property": ["Our DFT code, r²SCAN single point (20 atoms, 24 k-points): 44 s on 4 vCPUs (Intel Xeon).", "Our DFT code, HSE06 single point (20 atoms, 48 k-points): 3.9 min on 32 vCPUs (Intel Xeon).", "Our DFT code, r²SCAN single point with band energies (20 atoms, 48 k-points, bands at 4 k-points): 11 s on 16 vCPUs (AMD EPYC).", "Our DFT code, r²SCAN DFPT Γ-point phonons, permittivity and Born charges with their ground state (20 atoms, 90 k-points, further k-points of its own for the field's response): 5.5 min on 16 vCPUs (AMD EPYC).", "pydefect, finite-size charge corrections, 11 runs: 2 to 3 s each on 4 vCPUs (Intel Xeon), summing to 23 s.", "Its runs, timed or not, include those on the perfect crystal, and any on an element, but not those behind its hull of competing phases."]}}